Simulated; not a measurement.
{"formula": "C5H3N2S2", "space_group": "P2_1", "property": "band gap and magnetic moments under pressure", "method": {"name": "r²SCAN+rVV10, from cells of slightly less and more volume with the shape and atoms relaxed, at 0 K", "program": "dft", "known_error": "In our tests of r²SCAN on nine mostly stiff crystals without moments, the gap's dE/d ln V was on average 1.0 eV from the measured one and its dE/dP 7 meV per GPa, though a soft crystal's error per GPa can be many times that, and those tests say nothing of a magnet's slopes."}, "notes": ["Its molecules, chains or layers are only weakly bound to one another, so the modulus, and any slope per GPa, is rough.", "The remaining notes are on the crystal's structure and ground state.", "A measured crystal that otherwise matches it is reported with a distortion to a lower symmetry, which the calculated one lacks.", "r²SCAN+rVV10 can choose the wrong magnetic order, or give one to a crystal that really has none."], "caution": "The crystal's structure or ground state is in some doubt; see the notes after the results.", "values": {"gap_slope_with_pressure_meV_per_GPa": -164, "gap_slope_with_log_volume_eV": 2.31, "least_direct_gap_slope_with_log_volume_eV": 2.02, "log_moment_slope_with_log_volume": 2.3, "hydrostatic_bulk_modulus_GPa": 14.1}, "structure": {"cell": {"a": 3.464, "b": 14.319, "c": 5.787, "beta": 104.62}, "sites": [["C", "2a", 0.0175, 0.9663, 0.6016], ["C", "2a", 0.073, 0.8723, 0.661], ["C", "2a", 0.1139, 0.0305, 0.7866], ["C", "2a", 0.224, 0.8484, 0.9037], ["C", "2a", 0.2633, 0, 0.0202], ["H", "2a", 0.0737, 0.1043, 0.7493], ["H", "2a", 0.0969, 0.4882, 0.5817], ["H", "2a", 0.3391, 0.05, 0.1661], ["N", "2a", 0.1094, 0.692, 0.6696], ["N", "2a", 0.3206, 0.9097, 0.0809], ["S", "2a", 0.02, 0.2772, 0.5273], ["S", "2a", 0.2666, 0.7277, 0.9477]], "relaxed_in": "r²SCAN+rVV10", "starting_structure": "a measured one from the Crystallography Open Database"}, "ground_state": {"method": "r²SCAN+rVV10", "program": "dft", "energy_above_hull_meV_per_atom": 342, "band_gap_eV": 0.66, "magnetic_order": "antiferromagnetic"}, "notes_on_the_results": {"notes": ["With 2% less and more volume (steps of 0.02 in ln V), and the shape and atoms relaxed, in the same magnetic order, the pressure changes by +0.31 and −0.26 GPa, which is a bulk modulus of 14.1 GPa. Each 1% of volume changes a by 0.47%, b by 0.23% and c by 0.34%, and the angles too.", "The r²SCAN+rVV10 gap changes by −47 meV when squeezed and by +45 meV when stretched, so dE/d ln V is 2.31 eV and dE/dP is −164.2 meV per GPa.", "The least direct gap changes by −41 meV when squeezed and by +40 meV when stretched, so its dE/d ln V is 2.02 eV and its dE/dP is −143.4 meV per GPa.", "The integral of the spin density's size, which is 0.06 μB per atom, changes by −4.71% when squeezed and by +4.48% when stretched, so d ln m/d ln V is 2.30.", "The remaining notes are on the crystal's structure and ground state.", "Its volume ends 7% smaller than in the measured structure from which it began. The calculation leaves out thermal and zero-point expansion.", "The crystal's relaxation began in space group P2_1 with 48 atoms in the primitive cell, and ended within 0.03 Å of a smaller cell in that group.", "Where a spin is spread over several atoms, as here, the gap in r²SCAN+rVV10 was typically about half of HSE06's in our tests."]}, "run_times": {"this_property": ["r²SCAN+rVV10 relaxation in a fixed cell, 9 runs (48 atoms, 80 k-points, spin-polarised): from 88 s (1 step) to 6.7 min (9 steps) on 16 vCPUs (Intel Xeon), summing to 31 min.", "r²SCAN+rVV10 single point with band energies, 3 runs (48 atoms, 80 k-points, bands at 29 k-points, spin-polarised): 80 s to 2.1 min each on 16 vCPUs (Intel Xeon), summing to 4.8 min.", "Together these used 9.6 vCPU-hours."]}}